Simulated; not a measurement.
{"formula": "Li2Ni3TeO8", "space_group": "C2/m", "property": "magnetic ordering temperature, exchange couplings and magnons", "method": {"name": "r²SCAN+U (U = 2.4 eV on Ni) fit to collinear orders' energies, with a classical Monte Carlo", "program": "The DFT code and UppASD 6.0.2", "known_error": "On oxides and fluorides with a U it was mostly too low, and came within a quarter of the measured ordering temperature for 7 of 9 in our first test but only 1 of 11 in a second, where it gave 0.1 to 2 times the measured one, and it was far too high for a ferromagnetic iodide."}, "notes": ["The couplings are from the energies of collinear orders, with the relaxed crystal held. 25 runs were made, in cells of up to 28 atoms. The k-meshes have 64 to 125 points.", "The magnons are from linear spin-wave theory without anisotropy.", "The Curie–Weiss temperature is much rougher than an ordering temperature, and can have the wrong sign where couplings compete.", "A coupling's neighbours are the number of such pairs that an atom of its first site has, on average.", "With a U the couplings and magnons may still be too strong. Classical spins order too low, which can hide that in the temperature.", "An element's sites are numbered as they come in the structure.", "The values leave out spin–orbit coupling.", "The remaining notes are on the crystal's structure and ground state.", "In our tests on oxides of divalent Mn or Ni, the gap in r²SCAN with a U was mostly too narrow, by up to 1.8 eV.", "r²SCAN+U can choose the wrong magnetic order, or give one to a crystal that really has none."], "caution": "Some of these results are doubtful; see the notes after them.", "structure": {"cell": {"a": 10.145, "b": 5.816, "c": 6.013, "beta": 125.47}, "sites": [["Li", "4i", 0.3717, 0, 0.5952], ["Ni", "2a", 0, 0, 0], ["Ni", "4e", 0.25, 0.25, 0], ["Te", "2c", 0, 0, 0.5], ["O", "4i", 0.2327, 0, 0.7295], ["O", "4i", 0.241, 0, 0.1863], ["O", "8j", 0.0135, 0.2296, 0.7474]], "relaxed_in": "r²SCAN+U (U = 2.4 eV on Ni)", "starting_structure": "a calculated one from the Materials Project"}, "values": {"neel_temperature_K": 34, "mean_field_temperature_K": 51, "curie_weiss_temperature_K": 27, "model_keeps_the_order": true, "magnon_bandwidth_meV": 34, "fastest_magnon_speed_km_per_s": 3.2, "slowest_magnon_speed_km_per_s": 2.0, "mean_spins_with_what_they_induce_μB": {"Ni1": 2.0, "Ni2": 1.0}, "chief_couplings": [{"pair": "Ni2–Ni2", "distance_Å": 2.91, "neighbours": 2, "spins": "parallel", "J_meV": 2.34}, {"pair": "Ni2–Ni2", "distance_Å": 5.15, "neighbours": 2, "spins": "opposed", "J_meV": -0.11}, {"pair": "Ni2–Ni2", "distance_Å": 5.82, "neighbours": 2, "spins": "parallel", "J_meV": 0.88}, {"pair": "Ni2–Ni2", "distance_Å": 5.85, "neighbours": 2, "spins": "parallel", "J_meV": -0.3}, {"pair": "Ni2–Ni2", "distance_Å": 5.91, "neighbours": 2, "spins": "opposed", "J_meV": -1.52}, {"pair": "Ni2–Ni2", "distance_Å": 6.01, "neighbours": 2, "spins": "opposed", "J_meV": 0.38}, {"pair": "Ni1–Ni2", "distance_Å": 2.92, "neighbours": 4, "spins": "parallel", "J_meV": 2.72}, {"pair": "Ni1–Ni2", "distance_Å": 5.2, "neighbours": 4, "spins": "opposed", "J_meV": 0.19}, {"pair": "Ni1–Ni1", "distance_Å": 6.01, "neighbours": 2, "spins": "opposed", "J_meV": -1.41}]}, "ground_state": {"method": "r²SCAN+U", "program": "dft", "energy_above_hull_meV_per_atom": 2, "magnetic_order": "antiferromagnetic"}, "notes_on_the_results": {"notes": ["Some of its fitted couplings may be false, so none of these values can be relied on.", "They are fitted to E = −Σ J e·e over pairs of unit vectors, so a positive J favours parallel spins. There are 16 couplings, out to 6.0 Å, which take in those of longer bonds. Of the couplings, 7 are too small to tell from none, and taken as none. The fit misses the energies by 0.08 meV per spin, where those energies span 10 meV per spin.", "All of one atom's couplings add up to: Ni1 +12.9, Ni2 +13.4 meV. In such a sum each counts as positive where it favours this order. In the model, parallel spins lie 2.1 meV per spin above this order, with the structure held.", "In the model this order is stable against every small turn, so no spiral, canting or other order lies lower.", "The fit has strong couplings of opposite signs at about 5.8 Å. They may stand in for a longer bond that it lacks, in which case its ordering temperature and magnons may be far off.", "With the same couplings, quantum spins that all had one S would have mean-field and Curie–Weiss temperatures (S + 1)/S times as large as these classical ones. But the model's moments differ in size, and if the real spins do too, no such factor holds."]}, "run_times": {"this_property": ["r²SCAN+U single point, 23 runs (spin-polarised): from 10 s to 54 s (both of those: 28 atoms, 64 k-points) on 16 vCPUs (Intel Xeon), summing to 11 min.", "r²SCAN+U single point, 2 runs (14 atoms, 5×5×5 k-mesh, spin-polarised): 23 to 24 s each on 4 vCPUs (Intel Xeon).", "UppASD, classical Heisenberg Monte Carlo temperature scan with the model's ground state and spin waves (6 spins and 42 couplings per cell, supercells of some thousands of spins): 19 s on 16 vCPUs (AMD EPYC).", "Together these used 3.1 vCPU-hours."]}}